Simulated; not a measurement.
{"formula": "HfAuZn11", "space_group": "C2/m", "property": "electric field gradients and quadrupole couplings", "method": {"name": "r²SCAN", "program": "dft", "known_error": "These runs use's own PAW data, which differ from the ground state's."}, "notes": ["The gradients are for atoms at rest. Vzz is the tensor's principal value of largest size. A coupling is the size of eQVzz/h, for the isotope's tabulated quadrupole moment Q (Stone, IAEA, INDC(NDS)-0833, 2021). A site's number counts its element's sites in the structure's order.", "Spin–orbit coupling is left out, which can move the gradients at and beside Hf and Au. In our tests it moved some heavy elements' by next to nothing, and Bi's in Bi₂Se₃ by over half.", "At Hf, Zn1, Zn2, Zn3 and Zn4, a coarser mesh of k-points may change the gradient by up to a quarter, or by 0.04 × 10²¹ V/m² where it is small."], "caution": "Some of these results are doubtful; see the notes after them.", "structure": {"cell": {"a": 5.159, "b": 12.215, "c": 6.666, "beta": 112.82}, "sites": [["Hf", "2a", 0, 0, 0], ["Au", "2d", 0, 0.5, 0.5], ["Zn", "2c", 0, 0, 0.5], ["Zn", "4e", 0.25, 0.25, 0], ["Zn", "8j", 0.1143, 0.3936, 0.2072], ["Zn", "8j", 0.1684, 0.1776, 0.3484]], "relaxed_in": "r²SCAN", "starting_structure": "a calculated one from the Alexandria database"}, "values": {"sites": {"Hf": {"Vzz_1e21_V_per_m2": -3.28, "asymmetry": 0.39, "isotope": "177Hf", "quadrupole_coupling_size_MHz": 268, "highest_NQR_line_MHz": 56.5}, "Au": {"Vzz_1e21_V_per_m2": 7.91, "asymmetry": 0.77, "Vzz_axis": "along b", "isotope": "197Au", "quadrupole_coupling_size_MHz": 105, "highest_NQR_line_MHz": 57.2}, "Zn1": {"Vzz_1e21_V_per_m2": -3.01, "asymmetry": 0.94, "isotope": "67Zn", "quadrupole_coupling_size_MHz": 8.89, "highest_NQR_line_MHz": 2.37}, "Zn2": {"Vzz_1e21_V_per_m2": -1.7, "asymmetry": 0.44, "isotope": "67Zn", "quadrupole_coupling_size_MHz": 5.02, "highest_NQR_line_MHz": 1.45}, "Zn3": {"Vzz_1e21_V_per_m2": 2.67, "asymmetry": 0.68, "isotope": "67Zn", "quadrupole_coupling_size_MHz": 7.88, "highest_NQR_line_MHz": 2.2}, "Zn4": {"Vzz_1e21_V_per_m2": 4.02, "asymmetry": 0.7, "isotope": "67Zn", "quadrupole_coupling_size_MHz": 11.9, "highest_NQR_line_MHz": 3.3}}}, "ground_state": {"method": "r²SCAN", "program": "dft", "energy_above_hull_meV_per_atom": 32, "magnetic_order": "none"}, "notes_on_the_results": {"notes": ["By Löwdin's projections in the DFT code, Au's d orbitals hold 9.74 electrons, and dxy + dx²−y² − (dxz + dyz)/2 − dz² is −0.03, with z along the axis of Vzz. These counts move charge from anions to cations, so they compare only between sites with like neighbours, and to about 0.03 electron. A positive imbalance makes Vzz more positive, but uneven p orbitals, which aren't counted, often outweigh it.", "The gradient at Au is less sure than the known error says. Those of linear gold(I) were 11 to 38% too small, and those of square-planar gold(III) up to 1.9 mm/s off, most of all where the measured one is near zero.", "Where the asymmetry is near 1, Vzz's sign and axis say little."]}, "run_times": {"this_property": ["r²SCAN single point with electric field gradients (13 atoms, 1,120 k-points): 27 s on 16 vCPUs (Intel Xeon).", "r²SCAN single point with electric field gradients on a coarser k-mesh as a check (13 atoms, 450 k-points): 51 s on 4 vCPUs (Intel Xeon).", "r²SCAN single point (13 atoms, 450 k-points): 49 s on 16 vCPUs (Intel Xeon).", "Together these used 24 vCPU-minutes."]}}